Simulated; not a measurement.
{"formula": "RuSe2", "space_group": "Pa-3", "property": "the gap and the moments in a hybrid functional", "method": {"name": "a hybrid functional, starting from the crystal as relaxed in r²SCAN", "program": "dft", "settings": {"hybrid": "B3LYP"}, "run_in": "B3LYP", "as_run": ["The DFT code calculated the crystal as relaxed in r²SCAN, with no atom moved, in B3LYP, which has 20% exact exchange at every range, with parameters fitted to molecules."], "in_general": "Bands and any moments are made self-consistent in the hybrid from the ground state's magnetic order, with atoms held and without spin–orbit coupling. The less a crystal screens, the more exact exchange it needs. In our tests against 125 nonmagnetic solids' measured gaps, HSE06 was mostly nearer where PBE0 gave under 5 eV, which averaged 0.5 too wide. PBE0 was nearer above. Beyond 6.5 eV both fell short. The DFT code gives the levels and the moments, and our own scripts find the band edges among them."}, "notes": ["The DFT code calculated the crystal as relaxed in r²SCAN, with no atom moved, in B3LYP, which has 20% exact exchange at every range, with parameters fitted to molecules."], "structure": {"cell": {"a": 5.971}, "sites": [["Ru", "4a", 0, 0, 0], ["Se", "8c", 0.3803, 0.3803, 0.3803]], "relaxed_in": "r²SCAN", "starting_structure": "a measured one from the Crystallography Open Database"}, "values": {"band_gap_by_B3LYP_in_eV": 1.67}, "notes_on_the_results": {"notes": ["Band gap (B3LYP): 1.67 eV, indirect, from a point near k = (0.4, 0, 0) to Γ. The least direct gap is 1.84 eV, at Γ. r²SCAN's own gap is 0.50 eV, and its least direct gap is 0.81 eV. Here k is in the reciprocal axes of the conventional cell."]}, "run_times": {"this_calculation": ["B3LYP single point (12 atoms, 5×5×5 k-mesh): 30 s on 16 vCPUs (AMD EPYC).", "B3LYP single point with band energies (12 atoms, 5×5×5 k-mesh, bands at 2 k-points): 51 s on 16 vCPUs (AMD EPYC).", "Together these used 22 vCPU-minutes."]}}